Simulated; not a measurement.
{"formula": "Na6FeS4", "space_group": "P6_3mc", "property": "magnetic ordering temperature, exchange couplings and magnons", "method": {"name": "r²SCAN fit to collinear orders' energies, with a classical Monte Carlo", "program": "The DFT code and UppASD 6.0.2", "known_error": "On insulators in our tests, it came within a quarter of the measured ordering temperature for 8 of 17, and was mostly too high."}, "notes": ["Those differ slightly, which adds to the error of any difference between the runs, and can by itself fail a check.", "The couplings are from the energies of collinear orders, with the relaxed crystal held. 9 runs were made, in cells of up to 44 atoms. The k-meshes have 24 to 48 points. The order's distortion, which is averaged out of the structure, is left out of these runs too. It lowers the calculated order, so the model can understate that order's stability and its ordering temperature.", "The Curie–Weiss temperature is much rougher than an ordering temperature, and can have the wrong sign where couplings compete.", "With the same couplings, quantum spins S would have mean-field and Curie–Weiss temperatures (S + 1)/S times as large as these classical ones.", "For Cr, Mn, Fe and Ni, r²SCAN's couplings are about 1.2 to 2.2 times too strong (judging by Alaei et al., arXiv:2504.15764). Classical spins order too low, which partly hides that in the temperature.", "The remaining notes are on the crystal's structure and ground state.", "r²SCAN can choose the wrong magnetic order, or give one to a crystal that really has none."], "caution": "Some of these results are doubtful; see the notes after them.", "structure": {"cell": {"a": 8.895, "c": 6.883}, "sites": [["Na", "6c", 0.1472, 0.8528, 0], ["Na", "6c", 0.4688, 0.5312, 0.3291], ["Fe", "2b", "1/3", "2/3", 0.7098], ["S", "2b", "1/3", "2/3", 0.0548], ["S", "6c", 0.188, 0.812, 0.6052]], "relaxed_in": "r²SCAN", "starting_structure": "a calculated one from the Materials Project"}, "values": {"curie_temperature_K": null}, "ground_state": {"method": "r²SCAN", "program": "dft", "energy_above_hull_meV_per_atom": 25, "magnetic_order": "ferrimagnetic"}, "notes_on_the_results": {"notes": ["The fit is too poor for any of the figures below to be given as a value. Such a misfit comes from couplings of more than two spins, from orbitals that are filled differently in different orders, or from longer couplings than could be fitted.", "They are fitted to E = −Σ J e·e over pairs of unit vectors, so a positive J favours parallel spins. There are 3 couplings, out to 8.9 Å, which take in those of longer bonds. Of the couplings, 2 are too small to tell from none, and taken as none. The fit misses the energies by 8.6 meV per spin, where those energies span 26 meV per spin. The spins are Fe 4.0 μB, by the orders' net moments.", "The chief couplings in meV, each with the first atom's number of such neighbours: Fe–Fe +7.73 (2 at 6.88 Å).", "All of one atom's couplings add up to: Fe +15.5 meV.", "In the model this order is stable against every small turn, so no spiral, canting or other order lies lower.", "In a classical Monte Carlo (UppASD) it orders at 1.4 K, against 60 K in mean field. Its couplings of over a twentieth of the strongest join the spins only into chains. The Monte Carlo's figure then rests on what little holds the order together, and on the shape of the sample that was simulated, so it isn't given as a value. Whether and where the real crystal orders would also depend on quantum fluctuations and on the anisotropy, which is left out. The Curie–Weiss temperature is +60 K.", "Magnons, by UppASD's linear spin-wave theory without anisotropy: their band is 15 meV wide, and a softer mode lies below the long waves, so no speed is given for them.", "The remaining notes are on the crystal's structure and ground state.", "Its opposed Fe moments are equal, as in an antiferromagnet, and it counts as ferrimagnetic only because the cell that was calculated lacks the symmetry that relates their sites in the structure that is given.", "A distortion to a lower symmetry strains the crystal by up to 0.5% and shifts atoms by up to 0.07 Å, which is averaged out in the structure that is given.", "Without a U, the gap in r²SCAN of a compound with moments on an open d shell can be several times too narrow."]}, "run_times": {"this_property": ["r²SCAN single point, 6 runs (44 atoms, 24 k-points, spin-polarised): 34 to 48 s each on 16 vCPUs (AMD EPYC), summing to 4.2 min.", "r²SCAN single point, 3 runs (44 atoms, 48 k-points, spin-polarised): 1.8 to 2.8 min each on 16 vCPUs (AMD EPYC), summing to 6.5 min.", "UppASD, classical Heisenberg Monte Carlo temperature scan with the model's ground state and spin waves (4 spins and 4 couplings per cell, supercells of some thousands of spins): 34 s on 16 vCPUs (AMD EPYC).", "Together these used 3.0 vCPU-hours."]}}